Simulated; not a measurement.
{"formula": "Tl3Cu2MgF9", "space_group": "P4/mmm", "property": "band gap", "method": {"name": "HSE06, without phonons or spin–orbit coupling", "program": "dft", "known_error": "In our tests on 44 magnetic insulators of 3d metals, HSE06 missed the measured gap, mostly an edge of absorption, by 0.7 eV on average, and was usually too wide."}, "notes": ["The least direct gap is taken within one spin.", "Spin–orbit coupling, which is left out, may narrow this gap.", "In our tests on 202 insulators with thallium, it took 0.15 eV off the gap in the median, and up to 1.0.", "HSE06 with spin–orbit coupling isn't set up here for magnets.", "The remaining notes are on the crystal's structure and ground state.", "Without a U, r²SCAN can turn an insulating oxide or halide with moments into a metal.", "r²SCAN can give a metal moments that are too large, or that the real one lacks, and can choose the wrong order."], "caution": "The crystal's structure or ground state is in some doubt; see the notes after the results.", "structure": {"cell": {"a": 4.074, "c": 12.335}, "sites": [["Tl", "1a", 0, 0, 0], ["Tl", "2g", 0, 0, 0.3323], ["Cu", "2h", 0.5, 0.5, 0.1664], ["Mg", "1d", 0.5, 0.5, 0.5], ["F", "1c", 0.5, 0.5, 0], ["F", "2e", 0, 0.5, 0.5], ["F", "2h", 0.5, 0.5, 0.3349], ["F", "4i", 0, 0.5, 0.1659]], "relaxed_in": "r²SCAN", "starting_structure": "a calculated one, made by putting other elements into a structure from the Materials Project or the Crystallography Open Database and relaxing it with the learned potential PET-OMat"}, "values": {"band_gap_eV": 1.84, "gap_type": "indirect", "valence_top_at": "R", "conduction_bottom_at": "Z", "least_direct_gap_eV": 2.12, "least_direct_gap_at": "Z", "band_gap_with_spin_orbit_eV": null, "sizes_of_the_largest_moments_within_atomic_spheres_μB": {"Cu": 0.87}}, "ground_state": {"method": "r²SCAN", "program": "dft", "energy_above_hull_meV_per_atom": 30, "band_gap_eV": 0.0, "band_gap_with_spin_orbit_eV": 0.0, "magnetic_order": "ferromagnetic", "kind_of_order_is_decided_in_this_method": false}, "notes_on_the_results": {"notes": ["Both edges belong to the minority spin.", "The structure was relaxed as a metal's, since r²SCAN leaves it no gap.", "The remaining notes are on the crystal's structure and ground state.", "The magnetic order is undecided, since the lowest states are too close to rank with confidence.", "The Cu ions lie on a symmetry axis and, by a rough count from the net moment, may have their d level partly filled, and no run started from a Jahn–Teller distortion that alternates from ion to ion. So r²SCAN could have missed a gap that needs such a distortion, or an order of the orbitals or charges.", "The ground state's Fermi level lies about 1.1 eV below a gap of about 2.7 eV, with 2 holes between them for every 15 atoms."]}, "run_times": {"this_property": ["HSE06 single point with band energies, 2 runs (15 atoms, 147 k-points, spin-polarised): 2.0 min (bands at 5 k-points) and 2.1 min (bands at 6 k-points) on 16 vCPUs (Intel Xeon)."]}}